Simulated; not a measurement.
{"formula": "Ca3In3Al", "space_group": "C2/m", "property": "Bader charges", "method": {"name": "r²SCAN, with Bader's analysis of the density", "program": "our DFT code", "known_error": "In our tests on over 100 crystals, our DFT code's and VASP's mean charges of an element differed by 0.01 e in the median, and by about 0.3 e at most, in perchlorates, where our DFT code's match a calculation with all the electrons."}, "notes": ["Sites are numbered by element in the order of the structure's list, and are given only where an element's atoms differ by 0.05 e or more.", "A Bader charge is not an oxidation state: in a salt it's usually smaller, and in an alloy it also counts how the atoms share the space.", "Our own script averages the atoms' charges, and gives any maximum of the density on a bond between two like atoms of a non-metal or metalloid to those atoms.", "Electrons between the atoms, as in an electride, count as an atom's unless the density has a maximum there."], "structure": {"cell": {"a": 11.631, "b": 4.594, "c": 15.821, "beta": 109.52}, "sites": [["Ca", "4i", 0.0287, 0, 0.3839], ["Ca", "4i", 0.1055, 0, 0.9217], ["Ca", "4i", 0.2424, 0, 0.2306], ["In", "4i", 0.3623, 0, 0.4601], ["In", "4i", 0.387, 0, 0.923], ["In", "4i", 0.4695, 0, 0.7652], ["Al", "4i", 0.265, 0, 0.6094]], "relaxed_in": "r²SCAN", "starting_structure": "a calculated one from the Alexandria database"}, "values": {"mean_charges_e": {"Ca": 1.36, "In": -1.36, "Al": 0.02}, "charges_of_unlike_sites_e": {"In1": -1.19, "In2": -1.38, "In3": -1.5}, "mean_basin_volumes_Å3": {"Ca": 16.5, "In": 42.0, "Al": 23.9}}, "ground_state": {"method": "r²SCAN", "program": "our DFT code", "energy_above_hull_meV_per_atom": 44, "magnetic_order": "none"}, "run_times": {"this_property": ["Our DFT code, r²SCAN single point with Bader charges (14 atoms, 288 k-points): 21 s on 16 vCPUs (AMD EPYC)."]}}